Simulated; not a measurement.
{"formula": "FeBr2", "space_group": "Ibam", "property": "band gap", "method": {"name": "HSE06, without phonons or spin–orbit coupling", "program": "dft", "known_error": "In our tests on 44 magnetic insulators of 3d metals, HSE06 missed the measured gap, mostly an edge of absorption, by 0.7 eV on average, and was usually too wide."}, "notes": ["HSE06's band edges were sought on its k-mesh, at points where the ground state's bands lie at or near their edges, and where its own levels pointed to a narrower gap. So a place that symmetry doesn't fix is usually taken from those bands, and is only rough.", "Excitations within a partly filled d shell can absorb light far below this gap.", "Coordinates of k are in the reciprocal axes of the conventional cell.", "The remaining notes are on the crystal's structure and ground state.", "r²SCAN+U+rVV10 can choose the wrong magnetic order, or give one to a crystal that really has none."], "caution": "The crystal's structure or ground state is in some doubt; see the notes after the results.", "values": {"band_gap_eV": 3.53, "gap_type": "indirect", "valence_top_at": "near k = (0, 0.04, 0.42)", "conduction_bottom_at": "Γ", "least_direct_gap_eV": 3.63, "least_direct_gap_at": "near k = (0, 0, 0.33)", "sizes_of_the_largest_moments_within_atomic_spheres_μB": {"Fe": 3.55}}, "measured": ["Measured on FeBr2 (CdI2-type, P-3m1): ordered moment 4.4 μB (for Fe).", "Measured on FeBr2 (P-3m1): ordered moment 4.2 μB (for Fe, 4.2 K).", "Measured on FeBr2 (CdI2 type, P-3m1): ordered moment 4.4 μB (for Fe, extrapolated to 0 K)."], "structure": {"cell": {"a": 4.319, "b": 12.548, "c": 6.462}, "sites": [["Fe", "4a", 0, 0, 0.25], ["Br", "8j", 0.2497, 0.1234, 0]], "relaxed_in": "r²SCAN+U+rVV10 (U = 2.5 eV on Fe)", "starting_structure": "a calculated one from the Alexandria database"}, "ground_state": {"method": "r²SCAN+U+rVV10", "program": "dft", "energy_above_hull_meV_per_atom": 99, "band_gap_eV": 2.86, "magnetic_order": "antiferromagnetic"}, "notes_on_the_results": {"notes": ["The remaining notes are on the crystal's structure and ground state.", "The crystal's relaxation moved far from the starting structure.", "The crystal lies 99 meV per atom above another structure of this formula, one from the Materials Project in space group P-3m1."]}, "run_times": {"this_property": ["HSE06 single point with band energies (6 atoms, 48 k-points, bands at 4 k-points, spin-polarised): 53 s on 16 vCPUs (Intel Xeon)."]}}